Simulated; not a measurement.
{"formula": "Ag2MgSnS4", "space_group": "I-4", "property": "band gap's change with temperature", "method": {"name": "the non-adiabatic theory of Allen, Heine and Cardona, with r²SCAN's electrons and harmonic phonons from displaced atoms in a supercell, and a learned potential's thermal expansion", "program": "VASP 6.6.1, with our DFT code for the Born charges, the electronic permittivity and the expansion's effect on the gap; UPET 0.3.1 for the learned potentials; phonopy 4.13.0 to test the phonons; and our own scripts for the force constants, the longest polar waves, Fröhlich's estimate and the expansion", "known_error": "In our tests on tetrahedral group IV, III–V and II–VI semiconductors, 12 slopes near 300 K were typically 12% off measurement, mostly too gentle, and 15 zero-point shifts 40% off (most against the values in Miglio et al., arXiv:2011.12765), mostly too large in size, but other crystals may err far more: in LiH the method missed nearly all of the gap's measured fall from 0 to 300 K."}, "notes": ["Each shift, and each change of the cell, is from the static crystal, whose atoms are at rest. A band edge's shift is positive upward in energy. The edges' wave vectors are the ground state's, and a real or warm crystal may order its valleys otherwise. Excitons, spin–orbit coupling and the phonons' anharmonicity are left out.", "The thermal expansion is by the quasi-harmonic approximation to first order, in the learned potential PET-OMAD, on a structure that the potential relaxed and DFT didn't. Its strains are put on the cell that is given, and DFT gives their effect on the gap.", "Such potentials' expansions are typically 10 to 20% off measurement, and sometimes far more, and they often err on which axis expands more.", "The phonons were calculated in one supercell, of 64 atoms and with one wave vector for its electrons, and interpolated to a mesh of 16×16×16, with a correction for longer polar waves.", "A broadening of the levels by 20 meV leaves the polar phonons' part of the slope unsure by about 20%, and usually too steep.", "The interpolation has the atoms' dipoles but not their quadrupoles, which overstates the piezoelectric coupling to sound, and can steepen the gap's fall by a few hundredths of a meV/K.", "Fröhlich's binding, αħω, is what the field of the polar phonons alone would give a carrier at its band edge, and is only for comparison. Its mass is the square of the mean of √m over directions and over the edge's bands, a polar phonon's energy from the edge.", "The gap at 300 K is the ground state's gap without spin–orbit coupling plus the shift, so it has that gap's error.", "The remaining notes are on the crystal's structure and ground state.", "r²SCAN puts Cu's and Ag's filled d levels too high, so such a compound's gap is typically 0.6 to 1.1 eV too narrow, and can close."], "caution": "Some of these results are doubtful; see the notes after them.", "structure": {"cell": {"a": 5.84, "c": 11.214}, "sites": [["Ag", "2a", 0, 0, 0], ["Ag", "2c", 0, 0.5, 0.25], ["Mg", "2b", 0, 0, 0.5], ["Sn", "2d", 0, 0.5, 0.75], ["S", "8g", 0.2306, 0.254, 0.6254]], "relaxed_in": "r²SCAN", "starting_structure": "a calculated one from the Alexandria database"}, "values": {"slope_at_300_K_meV_per_K": -0.31, "zero_point_shift_meV": -103, "shift_at_300_K_meV": -150, "change_from_0_to_300_K_meV": -47, "band_gap_at_300_K_in_r²SCAN_eV": 1.11, "by_vibrations_at_a_fixed_lattice": {"slope_at_300_K_meV_per_K": -0.28, "zero_point_shift_meV": -92, "shift_at_300_K_meV": -135}, "by_thermal_expansion": {"slope_at_300_K_meV_per_K": -0.04, "zero_point_shift_meV": -11, "shift_at_300_K_meV": -16}, "valence_edge_at_a_fixed_lattice": {"at": "Γ", "slope_at_300_K_meV_per_K": 0.07, "zero_point_shift_meV": 48, "shift_at_300_K_meV": 48}, "conduction_edge_at_a_fixed_lattice": {"at": "Γ", "slope_at_300_K_meV_per_K": -0.21, "zero_point_shift_meV": -45, "shift_at_300_K_meV": -86}, "frohlich_coupling": {"hole": 1.0, "electron": 0.49}, "frohlich_binding_meV": {"hole": 35, "electron": 17}, "frohlich_mass_m_e": {"hole": 0.91, "electron": 0.21}, "mean_electronic_permittivity": 5.9, "mean_static_permittivity": 8.5, "mean_polar_phonon_meV": 34, "mean_phonon_meV": 23, "rms_displacement_along_one_axis_pm": {"Mg": {"0 K": 6.2, "300 K": 12.9}, "S": {"0 K": 5.6, "300 K": 12.9}, "Ag": {"0 K": 5.8, "300 K": 19.0}, "Sn": {"0 K": 4.0, "300 K": 11.1}}, "volume_change_in_a_learned_potential_percent": {"0 K": 0.56, "300 K": 0.61}, "axes_change_at_300_K_in_a_learned_potential_percent": {"a": 0.67, "c": -0.72}}, "ground_state": {"method": "r²SCAN", "program": "our DFT code", "energy_above_hull_meV_per_atom": 5, "band_gap_eV": 1.26, "band_gap_with_spin_orbit_eV": 1.25, "magnetic_order": "none"}, "notes_on_the_results": {"notes": ["A second learned potential, PET-MAD, gives its own expansion, likewise of a structure that it relaxed, which moves the gap by −8 meV at 0 K and −10 meV at 300 K, with a slope of −0.022 meV/K.", "Halving that mesh moves the shifts at 0 and 300 K by 10 and 5 meV, and the slope by 0.06 meV/K.", "Ag moves so far that anharmonicity, which is left out, probably matters at 300 K.", "In VASP's runs for the vibrations, the gap between the wave vectors of the ground state's edges is 1.25 eV before any shift.", "The real gap of some compounds of Ag or divalent Sn widens with warming. If this is such a crystal, even the slope's sign may be wrong. After our tests, and with our DFT code, this method gave PbTe +0.03 meV/K in all and −0.08 at a fixed lattice, against a measured +0.3 to +0.5 (quoted in arXiv:1809.02643)."]}, "run_times": {"this_property": ["Our DFT code, r²SCAN single point, 8 runs (8 atoms): from 10 s (128 k-points) to 15 s (200 k-points) on 4 vCPUs (AMD EPYC), summing to 1.7 min.", "Our DFT code, r²SCAN DFPT permittivity and Born charges with their ground state (8 atoms, 128 k-points, further k-points of its own for the field's response): 29 s on 16 vCPUs (AMD EPYC).", "The learned potential PET-OMAD, relaxation, and quasi-harmonic phonons in supercells (8-atom unit cell): 1.9 min on 4 vCPUs (AMD EPYC).", "Our DFT code, r²SCAN single point with band energies, 7 runs (8 atoms, 4×4×4 k-mesh, bands at 44 k-points): 13 to 16 s each on 4 vCPUs (AMD EPYC), summing to 97 s.", "The learned potential PET-MAD, relaxation, and quasi-harmonic phonons in supercells (8-atom unit cell): 4.0 min on 4 vCPUs (AMD EPYC)."]}}